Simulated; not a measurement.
{"formula": "TaTe2", "space_group": "Pnma", "property": "electric field gradients and quadrupole couplings", "method": {"name": "r²SCAN+rVV10", "program": "dft", "known_error": "In our tests on 74 crystals, 83 quadrupole couplings of various elements lay typically 10% from the measured ones, and within 25% four times in five, though small ones can be far off."}, "notes": ["The gradients are for atoms at rest. Vzz is the tensor's principal value of largest size. A coupling is the size of eQVzz/h, for the isotope's tabulated quadrupole moment Q (Stone, IAEA, INDC(NDS)-0833, 2021). A site's number counts its element's sites in the structure's order.", "Spin–orbit coupling is left out, which can move the gradients at and beside Ta and Te. In our tests it moved some heavy elements' by next to nothing, and Bi's in Bi₂Se₃ by over half."], "caution": "Some of these results are doubtful; see the notes after them.", "values": {"sites": {"Ta": {"Vzz_1e21_V_per_m2": -9.69, "asymmetry": 0.93, "Vzz_axis": "at 59° to its shortest bond (to Te)", "isotope": "181Ta", "quadrupole_coupling_size_MHz": 742, "highest_NQR_line_MHz": 144}, "Te1": {"Vzz_1e21_V_per_m2": -11.7, "asymmetry": 0.8}, "Te2": {"Vzz_1e21_V_per_m2": 8.9, "asymmetry": 0.58}}}, "structure": {"cell": {"a": 6.677, "b": 3.559, "c": 13.511}, "sites": [["Ta", "4c", 0.1854, 0.25, 0.0044], ["Te", "4c", 0.0708, 0.25, 0.3948], ["Te", "4c", 0.4213, 0.25, 0.6534]], "relaxed_in": "r²SCAN+rVV10", "starting_structure": "a calculated one from the Open Quantum Materials Database"}, "ground_state": {"method": "r²SCAN+rVV10", "program": "dft", "energy_above_hull_meV_per_atom": 22, "magnetic_order": "none"}, "notes_on_the_results": {"notes": ["By Löwdin's projections, Ta's d orbitals hold 4.13 electrons, and dxy + dx²−y² − (dxz + dyz)/2 − dz² is −0.03, with z along the axis of Vzz. These counts move charge from anions to cations, so they compare only between sites with like neighbours, and to about 0.03 electron. A positive imbalance makes Vzz more positive, but uneven p orbitals, which aren't counted, often outweigh it.", "At Te1 and Te2, a coarser mesh of k-points may change the gradient by up to a quarter, or by 0.04 × 10²¹ V/m² where it is small.", "Where the asymmetry is near 1, Vzz's sign and axis say little.", "The remaining notes are on the crystal's structure and ground state.", "The crystal's relaxation began in space group Pmn2_1 with 12 atoms in the primitive cell, and ended within 0.03 Å of the higher symmetry of space group Pnma.", "The crystal lies 22 meV per atom above another structure of this formula, one from the Materials Project in space group C2/m."]}, "run_times": {"this_property": ["r²SCAN+rVV10 single point with electric field gradients, 2 runs (12 atoms): 17 s (288 k-points) and 30 s (576 k-points) on 16 vCPUs (AMD EPYC).", "r²SCAN+rVV10 single point (12 atoms, 288 k-points): 30 s on 16 vCPUs (AMD EPYC).", "Together these used 21 vCPU-minutes."]}}